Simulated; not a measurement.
{"formula": "CeAc4N5", "space_group": "I4", "property": "Bader charges", "method": {"name": "r²SCAN, with Bader's analysis of the density", "program": "our DFT code", "known_error": "In our tests on over 100 crystals, our DFT code's and VASP's mean charges of an element differed by 0.01 e in the median, and by about 0.3 e at most, in perchlorates, where our DFT code's match a calculation with all the electrons."}, "notes": ["Sites are numbered by element in the order of the structure's list, and are given only where an element's atoms differ by 0.05 e or more.", "A Bader charge is not an oxidation state: in a salt it's usually smaller, and in an alloy it also counts how the atoms share the space.", "Our own script averages the atoms' charges, and gives any maximum of the density on a bond between two like atoms of a non-metal or metalloid to those atoms.", "Electrons between the atoms, as in an electride, count as an atom's unless the density has a maximum there.", "The values leave out spin–orbit coupling.", "The remaining notes are on the crystal's structure and ground state.", "r²SCAN leaves the 4f electron of trivalent Ce at the Fermi level, which can make an insulator a metal. A partly filled 4f shell has several states in r²SCAN, and a calculation can end in one that is up to 0.1 eV per atom above the lowest.", "r²SCAN can give a metal moments that are too large, or that the real one lacks, and can choose the wrong order."], "caution": "The crystal's structure or ground state is in some doubt; see the notes after the results.", "structure": {"cell": {"a": 8.446, "c": 5.719}, "sites": [["Ce", "2a", 0, 0, 0], ["Ac", "8c", 0.1034, 0.2983, 0.507], ["N", "2a", 0, 0, 0.5993], ["N", "8c", 0.0935, 0.2876, 0.0545]], "relaxed_in": "r²SCAN", "starting_structure": "a calculated one from the Alexandria database"}, "values": {"mean_charges_e": {"Ce": 1.82, "Ac": 1.9, "N": -1.88}, "charges_of_unlike_sites_e": {"N1": -1.84, "N2": -1.89}, "mean_basin_volumes_Å3": {"Ce": 19.6, "Ac": 23.6, "N": 18.0}}, "ground_state": {"method": "r²SCAN", "program": "our DFT code", "energy_above_hull_meV_per_atom": 10, "magnetic_order": "antiferromagnetic", "kind_of_order_is_decided_in_this_method": false}, "notes_on_the_results": {"notes": ["The remaining notes are on the crystal's structure and ground state.", "The magnetic order is undecided, since the lowest states are too close to rank with confidence."]}, "run_times": {"this_property": ["Our DFT code, r²SCAN single point with Bader charges (20 atoms, 324 k-points, spin-polarised): 3.5 min on 16 vCPUs (Intel Xeon)."]}}